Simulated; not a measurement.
{"formula": "YNiRh", "space_group": "Imma", "property": "relaxed structure and formation energy", "method": {"name": "r²SCAN", "program": "dft", "known_error": "On alloys and other crystals with few anions or none in our tests, it missed measured formation enthalpies by 0.05 eV per atom and volumes by 1.5% on average. Its competing phases and elements may have used any of our builds. Put on one zero, their energies agreed within 0.13 meV per atom in nine of ten, but about one magnetic run in fifty ended in another state."}, "notes": ["A learned potential took the relaxation's first steps, and DFT finished it. No distortion of lower symmetry was looked for, except any that an order of spins or orbitals brings, so the crystal may be unstable against one.", "The hull is built from a list of measured and predicted phases of these elements, in the same method. Most of those were relaxed by a learned potential and then loosely by DFT, which in a few left the potential's cell as it was.", "In our tests the cohesive energies of 22 transition metals missed by 0.4 eV per atom on average, and a compound carries its elements' errors in proportion.", "The states at the Fermi level are averaged over about 0.1 eV.", "The formation energy is relative to hcp Y (ferromagnetic in r²SCAN, unlike the real metal; the moments lower that metal by about 40 meV per Y atom), ferromagnetic fcc Ni and fcc Rh.", "Our list of phases has no other structure of this formula, so none was compared."], "structure": {"cell": {"a": 5.001, "b": 5.376, "c": 7.277}, "sites": [["Y", "4e", 0, 0.25, 0.6199], ["Ni", "4c", 0.25, 0.25, 0.25], ["Rh", "4a", 0, 0, 0]], "relaxed_in": "r²SCAN", "before_relaxation": {"source": "a calculated one, made by putting other elements into a structure from the Materials Project or the Crystallography Open Database and relaxing it with the learned potential PET-OMat", "space_group": "Imma", "cell": {"a": 5.059, "b": 5.387, "c": 7.313}, "sites": [["Y", "4e", 0, 0.25, 0.621], ["Ni", "4c", 0.25, 0.25, 0.25], ["Rh", "4a", 0, 0, 0]]}}, "values": {"formation_energy_eV_per_atom": -0.598, "energy_above_hull_meV_per_atom": 22, "cohesive_energy_eV_per_atom": 5.34, "band_gap_eV": 0.0, "states_at_fermi_level_per_eV_per_atom": 0.92, "unenhanced_sommerfeld_coefficient_mJ_per_K2_per_mol_of_atoms": 2.18, "density_g_per_cm3": 8.51, "volume_Å3_per_atom": 16.3, "magnetic_order": "none", "dimensions_of_bonding": 3, "is_polar": false, "nearest_neighbours_Å": {"Ni–Ni": 2.5, "Ni–Rh": 2.58, "Y–Ni": 2.97}, "neighbours": {"Y": "6 Ni (2 at 2.97 and 4 at 3.11 Å), 6 Rh (4 at 2.97 and 2 at 3.08 Å) and 4 Y (2 at 3.14 and 2 at 3.21 Å)", "Ni": "2 Ni at 2.50 Å, 4 Rh at 2.58 Å and 6 Y (2 at 2.97 and 4 at 3.11 Å) [icosahedron]", "Rh": "4 Ni at 2.58 Å, 2 Rh at 2.69 Å and 6 Y (4 at 2.97 and 2 at 3.08 Å) [icosahedron]"}, "lowest_mixture_of_other_formulas": [{"formula": "YNi5", "space_group": "P6/mmm", "share_of_atoms": 0.333, "formation_energy_eV_per_atom": -0.292, "structure_is_from": "the Materials Project"}, {"formula": "YRh", "space_group": "Pm-3m", "share_of_atoms": 0.333, "formation_energy_eV_per_atom": -0.874, "structure_is_from": "the Materials Project"}, {"formula": "Y2NiRh3", "space_group": "R-3m", "share_of_atoms": 0.333, "formation_energy_eV_per_atom": -0.695, "structure_is_by_analogy": true}], "energy_above_that_mixture_meV_per_atom": 22}, "notes_on_the_results": {"notes": ["The relaxed crystal is itself among the listed phases, one from Alexandria.", "No lower state came from starting with parallel or opposed spins."]}, "run_times": {"relaxation_and_ground_state": ["The learned potential PET-OMat, first guess at the structure, which DFT may not use (6 atoms): 14 s on 4 vCPUs (AMD EPYC).", "r²SCAN single point, 14 runs: from 6 s (6 atoms, 384 k-points, light settings) to 27 s (12 atoms, 192 k-points, spin-polarised, light settings) on 4 vCPUs (AMD EPYC), summing to 3.4 min.", "r²SCAN single point, 3 runs (spin-polarised, light settings): from 13 s (6 atoms, 7×7×7 k-mesh) to 16 s (12 atoms, 192 k-points) on 16 vCPUs (AMD EPYC), summing to 42 s.", "r²SCAN relaxation (6 atoms, 384 k-points, 5 steps): 15 s on 4 vCPUs (AMD EPYC).", "r²SCAN single point with band energies (6 atoms, 8×8×8 k-mesh, bands at 348 k-points): 9 s on 16 vCPUs (AMD EPYC).", "Together these used 29 vCPU-minutes."]}}